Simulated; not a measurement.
{"formula": "C5H5N3OS", "space_group": "P2_1/c", "property": "band gap", "method": {"name": "HSE06, without phonons or spin–orbit coupling, but for the values that name the coupling", "program": "dft", "known_error": "In our tests on crystals of molecules or rare-gas atoms, HSE06's gap was 2 to 4.6 eV narrower than our G₀W₀'s and 3.8 narrower than one measured band gap, though 0.3 above one edge of absorption."}, "structure": {"cell": {"a": 4.277, "b": 13.37, "c": 11.425, "beta": 94.83}, "sites": [["C", "4e", 0.0415, 0.2108, 0.2968], ["C", "4e", 0.1453, 0.6955, 0.1109], ["C", "4e", 0.2602, 0.7325, 0.5358], ["C", "4e", 0.2678, 0.603, 0.0742], ["C", "4e", 0.3391, 0.5614, 0.6659], ["H", "4e", 0.2089, 0.5944, 0.7342], ["H", "4e", 0.3016, 0.0192, 0.1642], ["H", "4e", 0.3452, 0.0377, 0.5813], ["H", "4e", 0.4112, 0.0768, 0.8191], ["H", "4e", 0.4418, 0.2464, 0.6018], ["O", "4e", 0.2181, 0.5153, 0.1206], ["N", "4e", 0.1951, 0.2233, 0.2193], ["N", "4e", 0.4339, 0.7176, 0.9637], ["N", "4e", 0.4409, 0.6175, 0.9841], ["S", "4e", 0.194, 0.6049, 0.521]], "relaxed_in": "r²SCAN+rVV10", "starting_structure": "a measured one from the Crystallography Open Database"}, "values": {"band_gap_eV": 4.2, "gap_type": "direct", "valence_top_at": "Γ", "conduction_bottom_at": "Γ", "least_direct_gap_eV": 4.2, "band_gap_with_spin_orbit_eV": 4.2}, "ground_state": {"method": "r²SCAN+rVV10", "program": "dft", "energy_above_hull_meV_per_atom": 269, "band_gap_eV": 3.28, "magnetic_order": "none"}, "notes_on_the_results": {"notes": ["Spin–orbit coupling doesn't change the gap in r²SCAN on this structure, and so is taken not to change HSE06's.", "The remaining notes are on the crystal's structure and ground state.", "Its volume ends 7% smaller than in the measured structure from which it began. The calculation leaves out thermal and zero-point expansion."]}, "run_times": {"this_property": ["HSE06 single point with band energies (60 atoms, 10 k-points, bands at 8 k-points): 40 s on 32 vCPUs (Intel Xeon).", "r²SCAN single point, 2 runs (60 atoms): 10 s (20 k-points) and 18 s (56 k-points) on 16 vCPUs (Intel Xeon).", "r²SCAN single point with band energies, 2 runs (60 atoms, 20 k-points): 14 s (bands at 21 k-points) and 19 s (bands at 45 k-points) on 16 vCPUs (Intel Xeon).", "r²SCAN+SOC single point with band energies (60 atoms, 20 k-points, with a search for the band edges over many further k-points): 16 s on 16 vCPUs (AMD EPYC).", "Together these used 42 vCPU-minutes.", "Of these, the runs added for a study of the band edges with spin–orbit coupling (methods run: r²SCAN, r²SCAN+SOC) used 21 vCPU-minutes.", "A calculation may also rest on runs that weren't added for it."]}}